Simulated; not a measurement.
{"formula": "CrNiP2", "space_group": "Pmc2_1", "property": "Bader charges", "method": {"name": "r²SCAN, with Bader's analysis of the density", "program": "our DFT code", "known_error": "In our tests on over 100 crystals, our DFT code's and VASP's mean charges of an element differed by 0.01 e in the median, and by about 0.3 e at most, in perchlorates, where our DFT code's match a calculation with all the electrons."}, "notes": ["Sites are numbered by element in the order of the structure's list, and are given only where an element's atoms differ by 0.05 e or more.", "A Bader charge is not an oxidation state: in a salt it's usually smaller, and in an alloy it also counts how the atoms share the space.", "Our own script averages the atoms' charges, and gives any maximum of the density on a bond between two like atoms of a non-metal or metalloid to those atoms.", "Electrons between the atoms, as in an electride, count as an atom's unless the density has a maximum there.", "The remaining notes are on the crystal's structure and ground state.", "r²SCAN puts the magnetic metals Cr, Fe and Co too low in energy beside many of their compounds, so one that has been made can seem unstable, most of all where that element is among its competing phases.", "r²SCAN can give a metal moments that are too large, or that the real one lacks, and can choose the wrong order."], "values": {"mean_charges_e": {"Cr": 0.92, "Ni": 0.22, "P": -0.57}, "charges_of_unlike_sites_e": {"P1": -0.47, "P2": -0.67}, "mean_basin_volumes_Å3": {"Cr": 9.2, "Ni": 10.1, "P": 15.0}}, "structure": {"cell": {"a": 3.235, "b": 5.792, "c": 5.249}, "sites": [["Cr", "2a", 0, 0.0526, 0], ["Ni", "2b", 0.5, 0.4509, 0.001], ["P", "2a", 0, 0.3227, 0.3146], ["P", "2b", 0.5, 0.1822, 0.6889]], "relaxed_in": "r²SCAN", "starting_structure": "a calculated one, made by putting other elements into a structure from the Materials Project or the Crystallography Open Database and relaxing it with the learned potential PET-OMat"}, "ground_state": {"method": "r²SCAN", "program": "our DFT code", "energy_above_hull_meV_per_atom": 44, "magnetic_order": "antiferromagnetic"}, "run_times": {"this_property": ["Our DFT code, r²SCAN single point with Bader charges (16 atoms, 448 k-points, spin-polarised): 50 s on 16 vCPUs (AMD EPYC)."]}}